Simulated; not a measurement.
{"formula": "BaZn2Ti2O7", "space_group": "Imm2", "property": "Bader charges", "method": {"name": "r²SCAN, with Bader's analysis of the density", "program": "our DFT code", "known_error": "In our tests on over 100 crystals, our DFT code's and VASP's mean charges of an element differed by 0.01 e in the median, and by about 0.3 e at most, in perchlorates, where our DFT code's match a calculation with all the electrons."}, "notes": ["Sites are numbered by element in the order of the structure's list, and are given only where an element's atoms differ by 0.05 e or more.", "A Bader charge is not an oxidation state: in a salt it's usually smaller, and in an alloy it also counts how the atoms share the space.", "Our own script averages the atoms' charges, and gives any maximum of the density on a bond between two like atoms of a non-metal or metalloid to those atoms.", "The remaining notes are on the crystal's structure and ground state.", "The gap in r²SCAN is typically 20 to 30% too narrow, by our tests."], "structure": {"cell": {"a": 3.765, "b": 16.279, "c": 4.946}, "sites": [["Ba", "2a", 0, 0, 0], ["Zn", "4d", 0, 0.2658, 0.4761], ["Ti", "4d", 0, 0.3856, 0.9916], ["O", "2b", 0, 0.5, 0.8976], ["O", "4d", 0, 0.1189, 0.4083], ["O", "4d", 0, 0.2683, 0.8793], ["O", "4d", 0, 0.3842, 0.352]], "relaxed_in": "r²SCAN", "starting_structure": "a calculated one from the Alexandria database"}, "values": {"mean_charges_e": {"Ba": 1.61, "Zn": 1.34, "Ti": 2.27, "O": -1.26}, "charges_of_unlike_sites_e": {"O1": -1.29, "O2": -1.27, "O3": -1.28, "O4": -1.22}, "mean_basin_volumes_Å3": {"Ba": 22.3, "Zn": 9.7, "Ti": 7.4, "O": 13.6}}, "ground_state": {"method": "r²SCAN", "program": "our DFT code", "energy_above_hull_meV_per_atom": 59, "magnetic_order": "none"}, "run_times": {"this_property": ["Our DFT code, r²SCAN single point with Bader charges (12 atoms, 288 k-points): 20 s on 4 vCPUs (AMD EPYC)."]}}